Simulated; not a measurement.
{"formula": "NbMoCo", "space_group": "Fddd", "property": "electric field gradients and quadrupole couplings", "method": {"name": "r²SCAN", "program": "dft", "known_error": "In our tests on 74 crystals, 83 quadrupole couplings of various elements lay typically 10% from the measured ones, and within 25% four times in five, though small ones can be far off."}, "notes": ["The gradients are for atoms at rest. Vzz is the tensor's principal value of largest size. A coupling is the size of eQVzz/h, for the isotope's tabulated quadrupole moment Q (Stone, IAEA, INDC(NDS)-0833, 2021).", "The remaining notes are on the crystal's structure and ground state.", "r²SCAN puts the magnetic metals Cr, Fe and Co too low in energy beside many of their compounds, so one that has been made can seem unstable, most of all where that element is among its competing phases."], "caution": "Some of these results are doubtful; see the notes after them.", "values": {"sites": {"Nb": {"Vzz_1e21_V_per_m2": 7.05, "asymmetry": 0.71, "Vzz_axis": "along c (towards a neighbouring Nb)", "isotope": "93Nb", "quadrupole_coupling_size_MHz": 54.5, "highest_NQR_line_MHz": 8.71}, "Mo": {"Vzz_1e21_V_per_m2": -5.33, "asymmetry": 0.63, "isotope": "95Mo", "quadrupole_coupling_size_MHz": 2.83, "highest_NQR_line_MHz": 0.797}, "Co": {"Vzz_1e21_V_per_m2": -0.74, "asymmetry": 0.43, "isotope": "59Co", "quadrupole_coupling_size_MHz": 7.49, "highest_NQR_line_MHz": 1.57}}}, "structure": {"origin_choice": 2, "cell": {"a": 4.866, "b": 8.4, "c": 17.154}, "sites": [["Nb", "16g", 0.125, 0.125, 0.0451], ["Mo", "16f", 0.125, 0.4527, 0.125], ["Co", "16g", 0.125, 0.125, 0.5017]], "relaxed_in": "r²SCAN", "starting_structure": "a calculated one from the Alexandria database"}, "ground_state": {"method": "r²SCAN", "program": "dft", "energy_above_hull_meV_per_atom": 132, "magnetic_order": "none"}, "notes_on_the_results": {"notes": ["By Löwdin's projections, Nb's d orbitals hold 4.35 electrons, and dxy + dx²−y² − (dxz + dyz)/2 − dz² is −0.02, with z along the axis of Vzz. These counts move charge from anions to cations, so they compare only between sites with like neighbours, and to about 0.03 electron. A positive imbalance makes Vzz more positive, but uneven p orbitals, which aren't counted, often outweigh it.", "At Mo and Co, a coarser mesh of k-points may change the gradient by up to a quarter, or by 0.04 × 10²¹ V/m² where it is small."]}, "run_times": {"this_property": ["r²SCAN single point with electric field gradients (12 atoms, 1,200 k-points): 25 s on 16 vCPUs (Intel Xeon).", "r²SCAN single point with electric field gradients (12 atoms, 480 k-points): 45 s on 4 vCPUs (Intel Xeon).", "r²SCAN single point (12 atoms, 480 k-points): 82 s on 4 vCPUs (Intel Xeon).", "Together these used 15 vCPU-minutes."]}}